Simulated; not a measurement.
{"formula": "Zr2NiPd", "space_group": "Amm2", "property": "optical response and colour of a metal", "method": {"name": "r²SCAN", "program": "dft", "known_error": "In our tests on 21 metals, its reflectance near 633 nm missed the measured one by 4 percentage points in the median, but by 19 to 28 in copper, TiN and AuAl₂, and in an earlier test by 38 in VN."}, "notes": ["The spectrum is that of independent particles, without local fields or spin–orbit coupling. The free electrons' damping isn't calculated, but taken as 0.1 eV. The transitions between bands are smeared by 0.1 eV, and their lifetimes, which would smooth peaks and dips, are left out.", "A reflectance is a flat surface's at normal incidence, and the colour is that of its mirror reflection in daylight. They and ε are means over polarisations. The film is free-standing and has that mean ε, and the sunlight is AM1.5G. The sphere is far smaller than the wavelength, and a value for a range is a mean over photon energy.", "The lowest plasmon is taken as the first energy at which ε₁ rises through zero with an ε₂ under 2, or under 5 if that zero is sharp. The strongest peak of energy loss can lie far higher. Over 8 eV ε₁ often grazes zero, so the plasmon can be many eV wide, and another zero could have counted. Its energy hasn't been tested against measurement."], "structure": {"cell": {"a": 4.178, "b": 3.347, "c": 10.22}, "sites": [["Zr", "2a", 0, 0, 0], ["Zr", "2b", 0.5, 0, 0.2816], ["Ni", "2a", 0, 0, 0.7332], ["Pd", "2b", 0.5, 0, 0.5594]], "relaxed_in": "r²SCAN", "starting_structure": "a calculated one from the Open Quantum Materials Database"}, "values": {"unscreened_plasma_energy_of_free_electrons_eV": 3.57, "least_unscreened_plasma_energy_over_polarisations_eV": 3.17, "polarisation_of_plasmon_and_onset": "along b", "lowest_plasmon_eV": 14.0, "interband_onset_eV": null, "reflectance_percent": {"450 nm": 49, "550 nm": 51, "633 nm": 53, "650 nm": 54}, "permittivity_at_633_nm": {"ε1": 0.17, "ε2": 19}, "interband_ε2": {"0.5 eV": 71, "0.75 eV": 59, "1 eV": 44, "1.25 eV": 33, "1.5 eV": 25, "2 eV": 19, "3 eV": 16, "5 eV": 11}, "colour_CIELAB": {"L*": 77, "a*": -1, "b*": 3, "C*": 3}, "sunlight_absorbed_by_an_opaque_piece_percent": 42, "daylight_through_a_10_nm_film_percent": 24, "width_of_hyperbolic_range_eV": 0.0, "absorption_of_a_small_sphere_in_water_um2_per_um3": {"400 to 700 nm": 14, "700 to 1350 nm": 5.1}, "mean_interband_ε2_from_800_to_2500_nm": 44}, "ground_state": {"method": "r²SCAN", "program": "dft", "energy_above_hull_meV_per_atom": 28, "magnetic_order": "none"}, "notes_on_the_results": {"notes": ["The free electrons' plasma energy is 3.57 eV (3.2 along a, 4.0 along b and 3.5 along c). The plasmon is given for light polarised along b, where the crystal conducts best. That polarisation's ε₁ first rises through zero at 3.87 eV, but with an ε₂ of 10 that is too damped to count as a plasmon. The lowest zero that is sharp, or has little loss, is the plasmon at 14.00 eV.", "For light polarised along b, the ε₂ of the transitions between bands is already over 1 at 0.3 eV, the lowest energy that is looked at, so no onset is given. A clear window, in which it stays under 1 just above the plasmon, is looked for only where the plasmon lies under 5 eV.", "At 633 nm, by axis, ε is 4.1 + 20i along a, −4.6 + 19i along b and 0.98 + 17i along c. Depending on the polarisation, it reflects 51% along a, 58% along b and 50% along c, a contrast of 8 points.", "The absorption of a small sphere of it in water has no strong, clear peak between 0.5 and 5 eV, but rises to 48 μm² per μm³ by 5 eV. The sphere's plasmon needs ε₁ near −3.5 and a small ε₂.", "From 1.53 eV to 3.44 eV, ε₁ is negative for one polarisation and positive for another, and that is the widest of several such stretches. But to count as hyperbolic it has to be larger in size than ε₂ in both, and no such range is 0.05 eV wide. Within that stretch it comes nearest at 1.88 eV, where ε is 4.5 + 20i along a, −6.2 + 21i along b and 0.35 + 17i along c."]}, "run_times": {"this_property": ["r²SCAN single point with independent-particle optics (4 atoms, 864 k-points, 432-point k-mesh for the optics, 73 bands, k·p interpolation between the k-points): 64 s on 4 vCPUs (AMD EPYC)."]}}